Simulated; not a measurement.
{"material": "amorphous SiO₂/largely crystalline HfO₂ with an oxide layer of 75% Sr and 25% Li", "family": "dipole layers between amorphous silica and largely crystalline hafnia", "design": {"dopant": "Sr", "codopant": "Li", "share": 25}, "added_cations_1e14_per_cm2": {"Li": 1.81, "Sr": 5.44}, "method": "Learned potentials made this structure. NEP89 quenched the two films, and PET-MAD relaxed them, and then, with every mass set to 25 u, melted the middle of the stack at 5000 K, held it at 3200 K for 4.5 ps, cooled it to 1400 K in 9 ps and then to 100 K, and relaxed it. r²SCAN at 500 eV (PAW, Γ point, dipole correction) then relaxed it for up to 12 steps, towards 0.12 eV/Å. Atoms tagged 0 stayed where the potentials put them, and those tagged 2 moved as one body. The undoped stacks' and crystalline oxides' values were calculated beforehand in the DFT code, with the same PAW files. A threshold shift is the vacuum step of a blank, which is the same stack with a layer of HfO₂, less this stack's.", "check_against_measurements": "This method missed its check: for six elements, differences between mean shifts were 0.32 V off, where 0.25 was allowed and predicting no change gives 0.44. That supports a large change's direction, and not its size. The other quantities are unchecked. No measured shift was compared for Li. Measured with Sr alone, in other stacks: the most negative of five caps of unknown dose (Kirsch et al., Applied Physics Letters, 2008), whose shifts were 0.25 to 0.6 V in size (Sivasubramani et al., VLSI Symposium 2007).", "limits": "There is no silicon channel, gate metal or fixed charge, and the layer was put at the interface by hand. The potentials have no explicit long-range electrostatics. PET-MAD's energies favour large dipoles more than r²SCAN's do, so it probably exaggerates differences between layers. The slab's free faces can set its gap. The melt's height is fixed by an assumed volume for each oxide, which the added thickness mostly repeats.", "note": "This is one small glass. Its step scatters from glass to glass by 0.6 to 1.2 V, depending on the layer, so only the mean of many is a prediction. A state's shares are as the DFT code divides it among the atoms, and another division would give other shares.", "zero_of_the_shifts": "The blank only adds HfO₂ to HfO₂, which should shift nothing, yet its vacuum step lies 0.26 ± 0.05 V from that of the stack with no layer, for an unknown cause. So the zero of these shifts is unsure by about that much, and those from the blank were mostly more negative than the measured ones.", "threshold_shift_of_all_cells_V": {"mean": -1.219, "standard_error": 0.075, "cells": 128, "mean_from_the_stack_with_no_layer": -0.954}, "r2SCAN": {"vacuum_step_hafnia_less_silica_eV": 0.228, "slab_gap_eV": 3.787, "highest_filled_state_shares": {"O": 0.95, "Si": 0.0, "Hf": 0.05, "Li": 0.0, "Sr": 0.0}, "lowest_empty_state_shares": {"O": 0.68, "Si": 0.21, "Hf": 0.02, "Li": 0.0, "Sr": 0.08}, "threshold_shift_V": -1.752, "largest_force_left_eV_per_angstrom": 0.421, "dopants": {"Li": {"effective_coordination_number": 3.42, "oxygen_bond_angstrom": 1.919, "share_of_its_oxygens_on_Si": 0.29, "share_of_its_oxygens_on_Hf": 0.86}, "Sr": {"effective_coordination_number": 5.09, "oxygen_bond_angstrom": 2.493, "share_of_its_oxygens_on_Si": 0.77, "share_of_its_oxygens_on_Hf": 0.38}}, "Si_O_Si_bridges": 41, "oxygens_on_one_Si": 14, "O_O_bonds": 0}, "structure_from_the_learned_potentials": {"cell_angstrom": [10.5, 10.5, 29.0], "elements": "O Si Si O O O Si O O O O Si O Si Si O Si Si O O O Si Si O O O O O O O O O Si O O O Si Si O O O Si O O O O Si O Si O Si O O O O Si O O Si Si O O Si Si O O Si O Si O O O Hf O O Hf O O Hf O O O Hf Hf Hf O O Hf O O Hf O O Hf O O O Hf O O O O O O Hf Hf O O O O O O O O O O O Hf Hf O O O O O O Hf Hf O O Hf O O Hf Hf Hf O O O O Hf O Hf Hf Hf O Li O Sr Sr Sr O Sr O O Li O Sr Sr O", "tags": "110111100111101011111011101101111001010000000011000001100111110010010000122122112221122122111222111111122111211212221221112122122211222221111221111111111111111", "positions_angstrom": [[1.665, 2.725, 9.834], [2.14, 6.637, 11.222], [0.545, 3.571, 9.001], [1.99, 0.766, 11.521], [10.332, 4.44, 10.181], [8.992, 3.585, 14.347], [6.242, 2.832, 11.229], [4.433, 6.752, 5.414], [5.133, 9.379, 5.91], [0.526, 6.804, 11.254], [4.887, 5.538, 9.659], [9.818, 5.836, 10.823], [10.354, 1.573, 13.258], [8.955, 9.348, 7.051], [6.209, 8.966, 12.118], [5.259, 4.156, 5.47], [7.83, 6.328, 13.058], [9.239, 8.031, 15.384], [3.699, 6.787, 14.231], [6.396, 1.435, 10.343], [8.856, 5.575, 12.067], [8.358, 6.497, 8.304], [3.494, 8.212, 13.556], [7.423, 2.748, 12.367], [4.83, 3.17, 11.846], [4.256, 7.725, 7.852], [8.903, 6.645, 9.782], [2.562, 5.285, 11.928], [6.817, 6.023, 8.228], [7.338, 9.933, 12.629], [8.689, 7.17, 14.086], [6.954, 5.049, 13.661], [5.325, 0.334, 9.701], [9.848, 2.943, 8.027], [9.446, 10.3, 8.265], [4.91, 8.965, 13.145], [4.066, 5.213, 5.848], [2.269, 1.158, 10.021], [5.896, 3.523, 7.88], [5.955, 1.586, 5.955], [10.474, 4.151, 5.738], [6.244, 3.152, 6.335], [1.408, 8.662, 8.088], [2.59, 8.597, 5.847], [10.284, 9.016, 6.125], [8.441, 7.936, 7.625], [7.453, 3.406, 13.932], [1.462, 0.494, 8.81], [6.064, 0.06, 6.569], [7.864, 3.404, 6.148], [1.165, 8.214, 6.555], [2.559, 4.74, 5.401], [1.379, 4.453, 7.904], [5.635, 9.459, 10.596], [2.582, 9.265, 14.418], [1.242, 4.994, 6.352], [0.971, 6.608, 6.384], [2.658, 6.681, 9.662], [10.362, 2.669, 14.467], [0.423, 9.758, 8.976], [3.874, 1.021, 9.823], [6.822, 4.041, 10.234], [9.262, 3.897, 6.812], [3.867, 6.323, 8.641], [2.7, 7.947, 12.087], [5.434, 0.229, 8.068], [4.122, 8.143, 6.253], [10.466, 9.537, 10.479], [6.134, 4.733, 8.942], [9.126, 5.378, 7.454], [7.634, 10.082, 6.411], [3.843, 5.244, 7.447], [3.997, 2.273, 18.054], [5.556, 7.661, 21.783], [5.555, 10.384, 21.589], [0.298, 2.16, 18.019], [9.055, 7.66, 21.781], [7.307, 5.174, 23.544], [0.381, 7.219, 18.079], [3.672, 1.142, 16.316], [9.058, 10.384, 21.59], [0.305, 2.734, 23.594], [9.056, 3.881, 23.171], [9.106, 4.761, 19.499], [7.315, 2.356, 18.295], [3.805, 5.175, 23.544], [9.054, 2.41, 21.781], [3.767, 7.54, 18.211], [3.805, 7.983, 23.596], [7.305, 2.733, 23.599], [8.975, 10.3, 19.468], [0.109, 0.989, 19.854], [4.12, 8.884, 19.547], [9.057, 9.13, 23.173], [0.306, 7.982, 23.596], [0.306, 10.425, 23.547], [6.585, 2.507, 14.89], [2.129, 4.708, 19.453], [3.8, 6.242, 19.903], [9.853, 9.427, 14.927], [7.125, 9.103, 19.212], [5.628, 3.525, 17.84], [9.615, 8.588, 18.727], [0.304, 5.175, 23.544], [2.056, 3.88, 23.171], [7.517, 7.426, 18.205], [7.941, 8.176, 16.366], [8.793, 0.844, 17.787], [7.305, 10.423, 23.546], [3.869, 1.109, 19.729], [3.9, 3.757, 19.631], [9.057, 5.134, 21.587], [0.404, 6.239, 19.884], [2.056, 10.383, 21.589], [5.556, 5.135, 21.588], [5.556, 2.41, 21.784], [7.308, 1.093, 19.965], [5.556, 3.881, 23.171], [7.305, 6.546, 22.07], [9.052, 6.089, 17.99], [10.448, 2.021, 15.951], [2.176, 5.96, 17.806], [2.056, 2.409, 21.781], [1.95, 8.484, 17.786], [3.806, 2.734, 23.597], [3.805, 1.294, 22.072], [5.57, 4.971, 19.446], [7.306, 7.982, 23.598], [2.055, 5.134, 21.588], [2.056, 9.13, 23.172], [0.363, 3.688, 19.599], [4.301, 8.934, 16.775], [0.305, 6.545, 22.07], [5.556, 9.131, 23.173], [0.304, 1.294, 22.071], [2.055, 7.661, 21.78], [3.806, 10.424, 23.547], [1.356, 0.468, 17.612], [2.136, 3.154, 17.875], [2.607, 9.968, 16.413], [9.019, 3.369, 17.945], [7.305, 1.295, 22.073], [3.805, 6.546, 22.07], [5.481, 10.273, 19.511], [10.484, 7.148, 16.039], [9.745, 0.299, 16.148], [5.801, 0.932, 17.845], [5.886, 0.224, 15.44], [8.804, 0.827, 11.402], [1.8, 5.636, 15.316], [1.112, 3.694, 14.298], [0.697, 9.701, 12.835], [6.739, 7.321, 12.228], [7.343, 6.285, 19.957], [1.997, 0.001, 19.622], [7.279, 3.77, 19.761], [2.338, 2.936, 12.449], [4.871, 5.536, 12.348], [5.648, 6.533, 17.988]]}, "structure_after_r2SCAN": {"cell_angstrom": [10.5, 10.5, 29.0], "elements": "O Si Si O O O Si O O O O Si O Si Si O Si Si O O O Si Si O O O O O O O O O Si O O O Si Si O O O Si O O O O Si O Si O Si O O O O Si O O Si Si O O Si Si O O Si O Si O O O Hf O O Hf O O Hf O O O Hf Hf Hf O O Hf O O Hf O O Hf O O O Hf O O O O O O Hf Hf O O O O O O O O O O O Hf Hf O O O O O O Hf Hf O O Hf O O Hf Hf Hf O O O O Hf O Hf Hf Hf O Li O Sr Sr Sr O Sr O O Li O Sr Sr O", "tags": "110111100111101011111011101101111001010000000011000001100111110010010000122122112221122122111222111111122111211212221221112122122211222221111221111111111111111", "positions_angstrom": [[1.622, 2.706, 9.845], [2.181, 6.554, 11.192], [0.545, 3.571, 9.001], [2.172, 0.638, 11.399], [10.326, 4.448, 10.141], [9.273, 3.787, 14.104], [6.344, 2.912, 11.248], [4.433, 6.752, 5.414], [5.133, 9.379, 5.91], [0.563, 6.727, 11.322], [4.888, 5.534, 9.658], [9.844, 5.839, 10.771], [10.476, 1.7, 12.888], [8.955, 9.348, 7.051], [6.118, 9.006, 11.986], [5.259, 4.156, 5.47], [7.814, 6.444, 12.809], [9.087, 8.443, 14.821], [3.578, 6.971, 14.298], [6.424, 1.494, 10.373], [8.744, 5.53, 11.877], [8.358, 6.497, 8.304], [3.448, 8.32, 13.465], [7.485, 2.807, 12.433], [4.976, 3.284, 11.92], [4.256, 7.725, 7.852], [9.024, 6.727, 9.718], [2.654, 5.219, 11.884], [6.817, 6.023, 8.228], [7.21, 9.998, 12.516], [8.778, 7.457, 13.54], [7.078, 5.209, 13.658], [5.308, 0.46, 9.675], [9.848, 2.943, 8.027], [9.446, 10.3, 8.265], [4.887, 8.983, 13.058], [4.066, 5.213, 5.848], [2.306, 1.188, 9.933], [5.896, 3.523, 7.88], [5.955, 1.586, 5.955], [10.474, 4.151, 5.738], [6.244, 3.152, 6.335], [1.408, 8.662, 8.088], [2.59, 8.597, 5.847], [10.284, 9.016, 6.125], [8.441, 7.936, 7.625], [7.7, 3.629, 13.899], [1.499, 0.5, 8.731], [6.064, 0.06, 6.569], [7.864, 3.404, 6.148], [1.165, 8.214, 6.555], [2.559, 4.74, 5.401], [1.379, 4.453, 7.904], [5.518, 9.542, 10.509], [2.532, 9.489, 14.104], [1.242, 4.994, 6.352], [0.971, 6.608, 6.384], [2.612, 6.634, 9.611], [10.565, 2.747, 14.109], [0.445, 9.78, 8.925], [3.925, 1.306, 9.693], [6.902, 4.059, 10.198], [9.262, 3.897, 6.812], [3.867, 6.323, 8.641], [2.753, 7.892, 11.991], [5.434, 0.229, 8.068], [4.122, 8.143, 6.253], [10.46, 9.53, 10.405], [6.134, 4.733, 8.942], [9.126, 5.378, 7.454], [7.634, 10.082, 6.411], [3.843, 5.244, 7.447], [3.798, 2.727, 17.418], [5.491, 8.132, 21.113], [5.49, 10.856, 20.919], [0.423, 2.672, 17.525], [8.991, 8.132, 21.111], [7.243, 5.646, 22.874], [0.314, 7.819, 17.485], [3.725, 1.725, 15.368], [8.993, 10.855, 20.92], [0.24, 3.205, 22.924], [8.991, 4.353, 22.501], [9.039, 5.176, 18.822], [7.178, 2.847, 17.342], [3.74, 5.646, 22.874], [8.989, 2.881, 21.111], [3.677, 8.061, 17.598], [3.74, 8.454, 22.926], [7.24, 3.204, 22.929], [8.758, 10.816, 18.775], [-0.03, 1.414, 19.069], [3.942, 9.427, 18.934], [8.992, 9.602, 22.503], [0.241, 8.454, 22.926], [0.242, 10.897, 22.876], [7.025, 2.817, 15.077], [2.065, 5.293, 18.818], [3.731, 6.738, 19.242], [9.535, 9.878, 14.318], [6.967, 9.549, 18.558], [5.427, 4.052, 17.108], [9.41, 9.086, 18.014], [0.24, 5.647, 22.874], [1.991, 4.352, 22.5], [7.445, 7.866, 17.625], [7.714, 8.536, 15.692], [8.39, 1.122, 16.993], [7.241, 10.895, 22.876], [3.898, 1.676, 19.227], [3.771, 4.236, 18.948], [8.992, 5.606, 20.916], [0.33, 6.759, 19.232], [1.992, 10.855, 20.919], [5.491, 5.606, 20.918], [5.491, 2.881, 21.114], [7.189, 1.601, 19.268], [5.491, 4.353, 22.501], [7.24, 7.017, 21.4], [9.02, 6.53, 17.337], [10.666, 1.982, 15.549], [2.096, 6.624, 17.231], [1.991, 2.881, 21.111], [1.833, 9.157, 17.179], [3.741, 3.205, 22.927], [3.74, 1.766, 21.402], [5.473, 5.406, 18.736], [7.241, 8.454, 22.928], [1.99, 5.606, 20.918], [1.991, 9.602, 22.502], [0.357, 4.17, 19.022], [4.34, 9.527, 16.244], [0.24, 7.016, 21.4], [5.492, 9.603, 22.503], [0.239, 1.766, 21.401], [1.99, 8.133, 21.11], [3.741, 10.896, 22.877], [2.104, 1.344, 17.382], [2.029, 3.926, 17.086], [2.724, 10.602, 15.872], [9.093, 3.692, 17.297], [7.24, 1.767, 21.402], [3.74, 7.017, 21.4], [5.374, 10.79, 18.884], [10.41, 7.703, 15.466], [9.455, 0.636, 15.599], [5.571, 1.439, 17.219], [6.195, 0.275, 15.095], [8.813, 0.816, 11.37], [1.548, 5.765, 15.008], [1.33, 3.718, 14.004], [0.73, 9.66, 12.595], [6.63, 7.349, 12.022], [7.29, 6.717, 19.294], [2.217, 0.292, 19.03], [7.201, 4.252, 18.882], [2.7, 2.731, 12.48], [4.823, 5.596, 12.64], [5.549, 7.047, 17.36]]}, "run_times": ["melt and quench of 2 cells with the learned potential PET-MAD, 64 runs (159 atoms): 2,457 to 6,247 s each on 4 vCPUs (AMD EPYC, Intel Xeon).", "r²SCAN relaxation, 128 runs (159 atoms): 148 to 805 s each on 16 vCPUs (AMD EPYC, Intel Xeon).", "HSE06 single point, 4 runs (159 atoms): 485 to 818 s each on 16 vCPUs (AMD EPYC, Intel Xeon)."]}